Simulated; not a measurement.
{"formula": "KPdSn", "space_group": "C2/m", "property": "Mössbauer parameters", "of": {"nucleus": "119Sn"}, "method": {"name": "r²SCAN", "program": "dft", "known_error": "In our tests its isomer shifts missed 27 measured ones by 0.12 mm/s on average, and its splittings were typically a quarter off, and too large for tin(II)."}, "notes": ["The parameters are for atoms at rest. Velocities are for the γ ray of 23.87 keV. The splitting has the sign of eQVzz, for the excited level's tabulated quadrupole moment Q of −132 mb (Stone, IAEA, INDC(NDS)-0833, 2021).", "The isomer shift is against CaSnO₃ or SnO₂, from the density at the nucleus by a straight line that is fitted to the measured shifts of 27 sites. How well it ranks similar crystals hasn't been tested.", "Spin–orbit coupling is left out, which can move the gradients at and beside Sn. In our tests it moved some heavy elements' by next to nothing, and Bi's in Bi₂Se₃ by over half."], "values": {"sites": {"Sn": {"isomer_shift_mm_per_s": 2.0, "quadrupole_splitting_mm_per_s": -0.5, "Vzz_1e21_V_per_m2": 5.93, "asymmetry": 0.4, "Vzz_axis": "at 68° to its shortest bond (to Pd)"}}}, "structure": {"cell": {"a": 6.547, "b": 7.144, "c": 7.615, "beta": 93.06}, "sites": [["K", "4i", 0.2419, 0, 0.339], ["Pd", "4g", 0, 0.2093, 0], ["Sn", "4i", 0.2855, 0, 0.8598]], "relaxed_in": "r²SCAN", "starting_structure": "a guess, made by putting other elements into another crystal's structure, and relaxing or resizing it with learned potentials"}, "ground_state": {"method": "r²SCAN", "program": "dft", "energy_above_hull_meV_per_atom": 0, "magnetic_order": "none"}, "notes_on_the_results": {"notes": ["By Löwdin's projections, Sn's valence shell holds 1.56 s and 2.97 p electrons, of which the p orbital along the axis of Vzz holds 0.94 electrons, and the two across it 1.02 each on average. These counts move charge from anions to cations, so they compare only between sites with like neighbours, and to about 0.03 electron. In our tests an imbalance of under 0.2 electron followed the gradient poorly. In a few test crystals an s electron was worth about +3.6 mm/s of shift, and a p electron −0.4."]}, "run_times": {"this_property": ["r²SCAN single point with electric field gradients, 2 runs (6 atoms): 25 s (1,183 k-points) and 33 s (2,312 k-points) on 16 vCPUs (Intel Xeon).", "r²SCAN single point (6 atoms, 500 k-points): 43 s on 4 vCPUs (Intel Xeon).", "Together these used 18 vCPU-minutes."]}}